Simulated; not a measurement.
{"formula": "LaYNi2", "space_group": "Amm2", "property": "relaxed structure and formation energy", "method": {"name": "r²SCAN", "program": "dft", "known_error": "On alloys and other crystals with few anions or none in our tests, it missed measured formation enthalpies by 0.05 eV per atom and volumes by 1.5% on average. Its competing phases and elements may have used any of our builds. Put on one zero, their energies agreed within 0.13 meV per atom in nine of ten, but about one magnetic run in fifty ended in another state."}, "notes": ["A learned potential took the relaxation's first steps, and DFT finished it. No distortion of lower symmetry was looked for, except any that an order of spins or orbitals brings, so the crystal may be unstable against one.", "The hull is built from a list of measured and predicted phases of these elements, in the same method. Most of those were relaxed by a learned potential and then loosely by DFT, which in a few left the potential's cell as it was.", "In our tests the cohesive energies of 22 transition metals missed by 0.4 eV per atom on average, and a compound carries its elements' errors in proportion.", "The states at the Fermi level are averaged over about 0.1 eV.", "A label such as Ni1 counts that element's sites, in the structure's order.", "The formation energy is relative to double hcp La, hcp Y (ferromagnetic in r²SCAN, unlike the real metal; the moments lower that metal by about 40 meV per Y atom) and ferromagnetic fcc Ni."], "values": {"formation_energy_eV_per_atom": -0.303, "energy_above_hull_meV_per_atom": 16, "cohesive_energy_eV_per_atom": 4.64, "band_gap_eV": 0.0, "states_at_fermi_level_per_eV_per_atom": 0.69, "unenhanced_sommerfeld_coefficient_mJ_per_K2_per_mol_of_atoms": 1.63, "density_g_per_cm3": 6.74, "volume_Å3_per_atom": 21.25, "magnetic_order": "none", "dimensions_of_bonding": 3, "is_polar": true, "nearest_neighbours_Å": {"Ni–Ni": 2.64, "Y–Ni": 2.83, "La–Ni": 2.9}, "neighbours": {"La": "7 Ni (2 at 2.90, 4 at 2.97 and 1 at 2.98 Å), 6 Y (2 at 3.57 and 4 at 3.72 Å) and 2 La at 3.76 Å", "Y": "7 Ni (2 at 2.83, 4 at 2.95 and 1 at 3.06 Å) and 6 La (2 at 3.57 and 4 at 3.72 Å)", "Ni1": "2 Ni at 2.64 Å, 3 La (2 at 2.90 and 1 at 2.98 Å) and 4 Y at 2.95 Å", "Ni2": "2 Ni at 2.64 Å, 3 Y (2 at 2.83 and 1 at 3.06 Å) and 4 La at 2.97 Å"}, "shortest_distances_of_other_pairs_Å": {"Y–Y": 3.76}, "lowest_mixture_of_other_formulas": [{"formula": "LaNi", "space_group": "Cmcm", "share_of_atoms": 0.5, "formation_energy_eV_per_atom": -0.264, "structure_is_from": "the Materials Project"}, {"formula": "YNi", "space_group": "Pnma", "share_of_atoms": 0.5, "formation_energy_eV_per_atom": -0.374, "structure_is_from": "the Materials Project"}], "energy_above_that_mixture_meV_per_atom": 16}, "structure": {"cell": {"a": 4.357, "b": 3.765, "c": 10.365}, "sites": [["La", "2a", 0, 0, 0], ["Y", "2b", 0.5, 0, 0.2734], ["Ni", "2a", 0, 0, 0.7124], ["Ni", "2b", 0.5, 0, 0.569]], "relaxed_in": "r²SCAN", "before_relaxation": {"source": "a calculated one from the Alexandria database", "space_group": "Amm2", "cell": {"a": 4.402, "b": 3.749, "c": 10.418}, "sites": [["La", "2a", 0, 0, 0], ["Y", "2b", 0.5, 0, 0.2743], ["Ni", "2a", 0, 0, 0.7147], ["Ni", "2b", 0.5, 0, 0.5664]]}}, "notes_on_the_results": {"notes": ["Another structure of this formula, one built by analogy with a form of TbYNi₂, in space group Pmc2_1, lies 6 meV per atom above the crystal.", "The relaxed crystal is itself among the listed phases, one from Alexandria.", "No lower state came from starting with parallel spins."]}, "run_times": {"relaxation_and_ground_state": ["The learned potential PET-OMat, first guess at the structure, which DFT may not use (4 atoms): 8 s on 4 vCPUs (AMD EPYC).", "r²SCAN single point, 4 runs (4 atoms): from 7 s (420 k-points, light settings) to 10 s (420 k-points, spin-polarised, light settings) on 4 vCPUs (AMD EPYC), summing to 37 s.", "r²SCAN relaxation (4 atoms, 480 k-points, 6 steps): 19 s on 4 vCPUs (AMD EPYC).", "r²SCAN relaxation (4 atoms, 2,700 k-points, 6 steps): 29 s on 16 vCPUs (AMD EPYC).", "r²SCAN single point with band energies (4 atoms, 576 k-points, bands at 446 k-points): 20 s on 4 vCPUs (AMD EPYC).", "Together these used 13 vCPU-minutes."]}}